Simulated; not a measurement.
{"material": "amorphous Ga₂₉Te₅₉S₁₂", "family": "selector and phase-change alloys", "design": {"base": "Te", "second": "S", "second_percent": 12, "third": "Ga", "third_percent": 29, "fourth": null, "fourth_percent": 0}, "nominal_atomic_percent": {"Ga": 29.0, "S": 12.0, "Te": 59.0}, "method": "One cell of this glass, which learned potentials quenched from the melt and DFT then relaxed. One cell's values scatter about the glass's. The melts were cooled under a load, which was chosen to bring six trial glasses near their measured densities. So fast a quench leaves more disorder than a real glass has, and the composition may really crystallise or unmix. VASP then calculated the cells in r²SCAN+rVV10 at one k-point, without spin. A cell counts as relaxed if no force is over 0.15 eV/Å. A learned potential proposes how the ions follow a strain or a field, and directions in which it slides are pinned. That can leave one cell's modulus a fifth too high. The moduli are Voigt's averages, an upper bound. Neighbours are counted within 0.4 Å of the sum of their covalent radii but not across four-membered rings, and their means are over the atoms. The mean bond length averages each kind of bond's median. The formation energy is from the elements' crystals and molecules, whose runs had their own cutoff and k-meshes, with no correction. The electrons' responses are plain r²SCAN's. The spectrum is of independent electrons on a finer mesh, with the empty bands raised by HSE06's shift. Tauc's line is fitted where α is 100,000 to 400,000 per cm. The index is at 1550 nm, from that spectrum alone. The index leaves out the defects' absorption, below the Tauc gap or under 0.25 eV in r²SCAN. A nearly gapless cell's index can be a fifth from the others'.", "check_against_measurements": {"summary": "Against measurements on chalcogenide films and glasses, this method's mean error, and its root-mean-square error in a change, were: density 3% low and 4% (32 cases, and 1 with no value); Young's modulus 14% low and 20% (32 cases); index 7% high and 11% (18 cases); dielectric constant κ 4% high and 24% (8 cases, and 2 with no value); Tauc gap 22% low and 29% (27 cases). Over amorphous materials of all sorts, they were 1% high and 2% for 50 bond lengths, and 1% high and 13% for 53 coordination numbers. Between like materials the Tauc gap did no better than predicting no change. There were too few cases to judge dielectric constant κ. No formation energy or thermal conductivity was compared.", "properties": {"density": {"bar": "met", "least_change_taken_as_resolved": "10%"}, "Young's modulus": {"bar": "missed, with an error in a change of 20%, against a bar of 13% and 44% for predicting no change", "least_change_taken_as_resolved": "22%"}, "refractive index": {"bar": "missed, with an error in a change of 11%, against a bar of 3.5% and 22% for predicting no change", "least_change_taken_as_resolved": "13%"}, "mean bond length": {"bar": "missed, with an error in a change of 2.7% among films, against a bar of 2% and 22% for predicting no change", "least_change_taken_as_resolved": "4%"}, "mean coordination number": {"bar": "missed, with an error in a change of 13% (15% among films), against a bar of 10% and 69% for predicting no change", "least_change_taken_as_resolved": "17%"}}, "failed": {"Tauc gap, between like materials": "an error in a change of 29%, against a bar of 9% and 24% for predicting no change"}}, "atoms_in_the_cell": {"Ga": 30, "S": 12, "Te": 60}, "density_g_per_cm3": 5.133, "youngs_modulus_gpa": 23.504, "mean_coordination": 2.902, "mean_bond_length_angstrom": 2.61, "formation_energy_ev_per_atom": -0.26, "refractive_index": 3.757, "tauc_gap_ev": 0.666, "bulk_modulus_gpa": 18.466, "shear_modulus_gpa": 9.125, "hse06_gap_between_levels_at_gamma_ev": 0.255, "failures": ["It gave no response to a field. Its gap in r²SCAN is under 0.25 eV, which is too narrow for a finite field."], "structure_from_the_learned_potential": {"cubic_cell_side_angstrom": 14.911, "positions_angstrom": {"Ga": [[8.939, 0.194, 11.09], [2.493, 4.388, 11.267], [5.817, 13.189, 11.411], [0.518, 9.769, 10.2], [3.607, 10.085, 11.694], [8.387, 8.209, 5.484], [14.688, 0.422, 8.669], [10.013, 14.78, 0.501], [6.672, 9.708, 2.304], [0.381, 4.284, 5.215], [2.238, 12.971, 9.606], [13.283, 5.939, 0.315], [1.27, 10.519, 6.573], [5.651, 4.829, 12.936], [5.547, 2.195, 11.259], [11.763, 3.176, 6.904], [9.02, 11.914, 9.107], [14.356, 6.406, 11.689], [13.674, 7.575, 3.975], [10.688, 9.269, 2.387], [4.16, 3.695, 4.294], [4.735, 12.121, 14.892], [10.384, 8.356, 11.421], [5.866, 6.814, 3.903], [0.306, 6.995, 7.561], [2.405, 7.337, 4.434], [11.303, 0.114, 8.006], [6.06, 9.747, 9.267], [10.661, 2.832, 13.413], [0.152, 2.911, 13.61]], "S": [[4.095, 5.895, 5.106], [0.149, 4.155, 11.561], [4.369, 8.627, 10.142], [3.688, 12.431, 11.304], [1.979, 8.283, 6.538], [1.986, 10.809, 8.718], [10.37, 13.77, 9.713], [1.381, 10.085, 12.203], [0.558, 7.471, 9.855], [0.635, 4.798, 7.415], [6.096, 2.653, 13.364], [0.569, 6.134, 3.775]], "Te": [[12.961, 1.303, 2.604], [10.402, 5.237, 7.706], [11.798, 5.987, 11.004], [9.046, 13.418, 13.29], [2.648, 11.895, 4.863], [5.831, 12.185, 2.331], [11.651, 12.162, 12.396], [5.348, 11.632, 7.591], [7.508, 6.259, 14.108], [3.308, 5.818, 13.232], [7.917, 8.087, 8.201], [2.119, 12.366, 0.053], [2.04, 14.559, 1.675], [14.584, 3.816, 1.071], [13.13, 11.022, 9.529], [11.78, 9.583, 13.256], [7.875, 12.406, 6.835], [11.464, 14.191, 3.967], [9.786, 1.365, 6.174], [11.12, 5.468, 13.684], [3.539, 4.995, 8.925], [8.28, 3.356, 7.602], [14.462, 10.029, 3.444], [6.067, 9.27, 4.86], [13.406, 13.98, 6.773], [3.405, 14.336, 7.734], [12.68, 2.092, 9.165], [1.882, 2.487, 4.197], [6.87, 1.293, 2.545], [10.492, 9.542, 8.956], [12.913, 7.722, 6.559], [5.978, 14.208, 13.786], [12.82, 3.649, 4.628], [14.79, 7.589, 13.935], [12.674, 10.768, 1.513], [2.87, 9.009, 2.525], [10.301, 9.85, 4.888], [7.991, 7.325, 11.588], [1.895, 1.722, 7.916], [0.671, 13.598, 3.888], [11.757, 6.732, 2.415], [9.124, 13.465, 2.566], [5.997, 4.585, 10.14], [12.874, 1.297, 13.009], [2.889, 1.722, 11.206], [5.424, 2.408, 6.262], [8.734, 9.428, 0.742], [12.731, 14.427, 0.27], [5.304, 3.534, 1.961], [5.434, 0.181, 4.64], [0.161, 13.899, 10.785], [7.488, 11.13, 11.104], [13.488, 10.665, 6.644], [9.464, 2.706, 11.147], [2.434, 1.734, 13.962], [8.205, 5.88, 4.322], [6.605, 0.207, 9.804], [9.533, 2.391, 0.756], [5.065, 7.576, 1.476], [5.2, 9.883, 13.694]]}}, "structure_relaxed_by_dft": {"cubic_cell_side_angstrom": 14.854, "positions_angstrom": {"Ga": [[9.024, 0.231, 11.068], [2.55, 4.441, 11.244], [5.817, 13.193, 11.315], [0.511, 9.836, 10.178], [3.607, 10.068, 11.592], [8.309, 8.048, 5.47], [14.678, 0.478, 8.331], [9.928, 14.77, 0.515], [6.539, 9.597, 2.261], [0.166, 4.353, 5.4], [2.291, 12.969, 9.433], [13.382, 5.904, 0.379], [1.255, 10.494, 6.51], [5.674, 4.886, 12.993], [5.669, 2.271, 11.261], [11.587, 3.193, 6.92], [9.002, 11.928, 9.08], [14.452, 6.485, 11.74], [13.556, 7.497, 4.018], [10.601, 9.142, 2.374], [4.081, 3.588, 4.346], [4.613, 12.024, 14.719], [10.426, 8.403, 11.396], [5.784, 6.695, 3.898], [0.321, 7.029, 7.644], [2.356, 7.267, 4.445], [11.293, 0.127, 7.964], [6.074, 9.775, 9.233], [10.709, 2.807, 13.438], [0.223, 2.887, 13.527]], "S": [[4.005, 5.789, 5.136], [0.204, 4.196, 11.535], [4.344, 8.633, 10.006], [3.685, 12.426, 11.186], [1.982, 8.255, 6.528], [2.003, 10.794, 8.649], [10.437, 13.716, 9.687], [1.396, 10.121, 12.188], [0.693, 7.533, 9.892], [0.558, 4.81, 7.569], [6.2, 2.711, 13.384], [0.524, 6.024, 3.819]], "Te": [[12.889, 1.253, 2.617], [10.181, 5.211, 7.765], [11.929, 6.075, 11.004], [9.02, 13.414, 13.232], [2.587, 11.782, 4.68], [5.601, 12.022, 2.268], [11.673, 12.206, 12.435], [5.352, 11.639, 7.456], [7.604, 6.312, 14.14], [3.286, 5.744, 13.32], [7.907, 8.075, 8.224], [1.984, 12.356, 14.761], [2.106, 14.462, 1.648], [14.66, 3.712, 1.091], [13.087, 11.06, 9.502], [11.709, 9.627, 13.295], [7.888, 12.446, 6.783], [11.228, 14.16, 3.955], [9.683, 1.332, 6.179], [11.254, 5.442, 13.627], [3.593, 5.034, 8.914], [8.209, 3.263, 7.812], [14.366, 9.931, 3.456], [6.013, 9.155, 4.844], [13.326, 13.918, 6.56], [3.691, 14.238, 7.653], [12.725, 2.118, 9.058], [1.722, 2.293, 4.746], [6.496, 1.204, 2.3], [10.477, 9.545, 8.941], [12.864, 7.696, 6.618], [5.893, 14.156, 13.714], [12.632, 3.716, 4.658], [0.03, 7.607, 14.028], [12.551, 10.733, 1.573], [2.836, 8.879, 2.472], [10.229, 9.685, 4.876], [8.078, 7.251, 11.562], [2.035, 1.75, 7.547], [0.609, 13.524, 3.796], [11.706, 6.637, 2.397], [8.879, 13.461, 2.53], [6.039, 4.695, 10.17], [12.871, 1.231, 12.996], [3.033, 1.802, 11.031], [5.565, 2.281, 6.053], [8.648, 9.493, 0.725], [12.676, 14.325, 0.351], [4.569, 3.221, 1.829], [5.219, 0.045, 4.461], [0.255, 14.059, 10.532], [7.483, 11.123, 11.062], [13.435, 10.636, 6.601], [9.598, 2.735, 11.125], [2.435, 1.542, 13.719], [8.106, 5.71, 4.334], [6.713, 0.288, 9.762], [9.486, 2.433, 0.797], [5.035, 7.417, 1.456], [5.226, 9.799, 13.571]]}}, "run_times": ["melt and quench on a learned NEP in LAMMPS, and an anneal on PET-MAD-S 1.6, 6 runs (98 to 102 atoms): 974 to 1,179 s each on 4 vCPUs (AMD EPYC).", "r²SCAN+rVV10 relaxation in VASP, 6 runs (98 to 102 atoms): 754 to 1,832 s each on 16 vCPUs (AMD EPYC, Intel Xeon).", "a step, with no result, 4 runs: 121 to 368 s each on 16 vCPUs (AMD EPYC, Intel Xeon).", "r²SCAN+rVV10 elastic constants in VASP, 6 runs (98 to 102 atoms): 1,005 to 1,644 s each on 16 vCPUs (AMD EPYC, Intel Xeon).", "HSE06 levels in VASP, 4 runs (98 to 102 atoms): 176 to 371 s each on 16 vCPUs (AMD EPYC, Intel Xeon).", "r²SCAN optical spectrum in VASP, 4 runs (98 to 102 atoms): 795 to 2,340 s each on 16 vCPUs (AMD EPYC, Intel Xeon)."]}